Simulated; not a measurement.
{"formula": "Mg2Sn", "space_group": "Pnma", "property": "relaxed structure and formation energy", "method": {"name": "r²SCAN", "program": "dft", "known_error": "On alloys and other crystals with few anions or none in our tests, it missed measured formation enthalpies by 0.05 eV per atom and volumes by 1.5% on average. Its competing phases and elements may have used any of our builds. Put on one zero, their energies agreed within 0.13 meV per atom in nine of ten, but about one magnetic run in fifty ended in another state."}, "notes": ["A learned potential took the relaxation's first steps, and DFT finished it. No distortion of lower symmetry was looked for, except any that an order of spins or orbitals brings, so the crystal may be unstable against one.", "The values with spin–orbit coupling rest on a further run, with no atom moved. All the others leave it out.", "The hull is built from a list of measured and predicted phases of these elements, in the same method. Most of those were relaxed by a learned potential and then loosely by DFT, which in a few left the potential's cell as it was.", "The states at the Fermi level are averaged over about 0.1 eV.", "A label such as Mg1 counts that element's sites, in the structure's order.", "The formation energy is relative to hcp Mg and grey Sn.", "r²SCAN puts grey tin, the reference for Sn, about 0.1 eV per atom too far below white tin, the metal (against the real difference in Mehl et al., arXiv:2010.07168). So a metal's formation energy can be about 0.1 eV too high for each Sn atom, as our fit to measured intermetallics also finds, with a wide scatter. That changes its energy above the hull only where elemental Sn is a competing phase."], "values": {"formation_energy_eV_per_atom": -0.185, "energy_above_hull_meV_per_atom": 76, "cohesive_energy_eV_per_atom": 2.41, "band_gap_eV": 0.0, "states_at_fermi_level_per_eV_per_atom": 0.21, "unenhanced_sommerfeld_coefficient_mJ_per_K2_per_mol_of_atoms": 0.49, "density_g_per_cm3": 3.9, "volume_Å3_per_atom": 23.76, "magnetic_order": "none", "formation_energy_with_spin_orbit_eV_per_atom": -0.186, "band_gap_with_spin_orbit_eV": 0.0, "states_at_fermi_level_with_spin_orbit_per_eV_per_atom": 0.21, "dimensions_of_bonding": 3, "is_polar": false, "nearest_neighbours_Å": {"Mg–Sn": 2.81}, "neighbours": {"Mg1": "5 Sn (1 at 2.98, 2 at 3.13 and 2 at 3.23 Å) and 8 Mg at 3.37 to 3.67 Å", "Mg2": "4 Sn (1 at 2.81, 2 at 2.87 and 1 at 2.96 Å) and 8 Mg at 3.16 to 3.58 Å", "Sn": "9 Mg at 2.81 to 3.23 Å"}, "lowest_mixture_of_other_formulas": [{"formula": "Mg9Sn5", "space_group": "R-3", "share_of_atoms": 0.933, "formation_energy_eV_per_atom": -0.209, "structure_is_from": "the Materials Project"}, {"formula": "Mg", "share_of_atoms": 0.067}], "energy_above_that_mixture_meV_per_atom": 11}, "measured": ["Measured on Mg2Sn (C1, Fm-3m): band gap 0.33 eV.", "Measured on Mg2Sn (antifluorite, Fm-3m): band gap 0.32 eV.", "Measured on Mg2Sn (Fm-3m): band gap 0.33 eV (0 K, indirect).", "Measured on Mg2Sn (Fm-3m): density 3.53 g/cm³ (298 K).", "Measured on Mg2Sn (antifluorite, Fm-3m): density 3.53 g/cm³.", "Measured on Mg2Sn (cubic, Fm-3m): density 3.5 g/cm³.", "Measured on Mg2Sn (Fm-3m): formation enthalpy -18.3 kcal/mol, or -0.265 eV/atom (298 K).", "Measured on Mg2Sn (Fm-3m): formation enthalpy -76.57 kJ/mol.", "Measured on Mg2Sn (Fm-3m): formation enthalpy -18.3 kcal/mol (298 K).", "Measured on Mg2Sn (Fm-3m): volume 25.73 Å³/atom (diffraction)."], "structure": {"cell": {"a": 7.506, "b": 4.467, "c": 8.504}, "sites": [["Mg", "4c", 0.0396, 0.25, 0.1675], ["Mg", "4c", 0.1345, 0.25, 0.5554], ["Sn", "4c", 0.249, 0.25, 0.8697]], "relaxed_in": "r²SCAN", "before_relaxation": {"source": "a calculated one from the Alexandria database", "space_group": "Pnma", "cell": {"a": 7.635, "b": 4.423, "c": 8.615}, "sites": [["Mg", "4c", 0.0411, 0.25, 0.1672], ["Mg", "4c", 0.1302, 0.25, 0.556], ["Sn", "4c", 0.248, 0.25, 0.8664]]}}, "notes_on_the_results": {"notes": ["The crystal lies 76 meV per atom above another structure of this formula, a measured one (COD 1537878) in space group Fm-3m. That structure has a formation energy of −0.260 eV per atom and 25.6 Å³ per atom, and is listed with 3 atoms in its primitive cell. On its own mesh of k-points, that structure's gap is 0.2 eV in r²SCAN (a full calculation, which looks between those k-points, may find it up to 1 eV narrower, or closed).", "The relaxed crystal is itself among the listed phases, one built by analogy with a form of Ca₂Sn.", "No moments survive from a start with parallel spins.", "Its electrons could fill whole bands, but these overlap the next by at least 1.20 eV."]}, "run_times": {"relaxation_and_ground_state": ["The learned potential PET-MAD, first guess at the structure, which DFT may not use (12 atoms): 12 s on 4 vCPUs (AMD EPYC).", "r²SCAN single point, 3 runs (12 atoms): from 8 s (108 k-points, light settings) to 57 s (108 k-points, spin-polarised, light settings) on 4 vCPUs (Intel Xeon), summing to 96 s.", "r²SCAN single point (12 atoms, 320 k-points): 14 s on 16 vCPUs (Intel Xeon).", "r²SCAN relaxation, 2 runs (12 atoms): 11 s (144 k-points, 5 steps) and 38 s (320 k-points, 3 steps) on 16 vCPUs (Intel Xeon).", "r²SCAN single point with band energies (12 atoms, 168 k-points, bands at 170 k-points): 15 s on 16 vCPUs (Intel Xeon).", "r²SCAN single point with density of states (12 atoms, 72 k-points, 576-point k-mesh for the density of states): 7 s on 16 vCPUs (AMD EPYC).", "r²SCAN+SOC single point with density of states (12 atoms, 72 k-points, 576-point k-mesh for the density of states): 38 s on 16 vCPUs (Intel Xeon).", "Together these used 40 vCPU-minutes."]}}